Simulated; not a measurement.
{"formula": "NiScF6", "space_group": "R-3", "property": "dielectric response", "method": {"name": "r²SCAN+U (U = 2.4 eV on Ni) finite displacements for the vibrations and the Born charges, by forces and Berry phases, and PBEsol+U (U = 6.2 eV on Ni) perturbation theory for the electronic permittivity, at 0 K, in its magnetic order", "program": "dft", "known_error": "In our tests on magnetic insulators, nearly all with a U, PBEsol's electronic permittivity on its own structures was typically 17% above the measured one (17 crystals, whose mean errors ran from 5 to 40%), and in CrN, where it stood in as it does here, both permittivities were about 35% above those of one measured film."}, "notes": ["The indices and the reflectance, at normal incidence, hold well below the gap and above the vibrations, and the polarisability is by Clausius and Mossotti's relation. A single permittivity is a mean over directions, and the single index and the reflectance follow from the mean electronic permittivity. The principal indices are listed lowest first, and the birefringence is their spread.", "Tensors have x along a and y in the plane of a and b, and a Born tensor is that of the atom at its site's listed position, with a row for each direction of the field.", "The listed frequencies are harmonic, at Γ and transverse, with each degenerate set given once. Stability away from Γ wasn't calculated.", "The remaining notes are on the crystal's structure and ground state.", "In our tests on five chlorides and bromides, the gap in r²SCAN with a U was up to 1.5 eV too narrow. We have tested no fluoride, whose gap may be several eV too narrow.", "r²SCAN+U can choose the wrong magnetic order, or give one to a crystal that really has none."], "values": {"static_permittivity": 8.8, "electronic_permittivity": 3.03, "ionic_permittivity": 5.77, "refractive_index": 1.74, "principal_refractive_indices": [1.727, 1.727, 1.764], "birefringence": 0.037, "reflectance_below_the_gap": 0.073, "electronic_polarisability_Å3_per_formula_unit": 10.0, "static_permittivity_tensor": [[8.31, 0, 0], [0, 8.31, 0], [0, 0, 9.78]], "electronic_permittivity_tensor": [[2.98, 0, 0], [0, 2.98, 0], [0, 0, 3.11]], "born_charges_e": [{"site": "Ni", "mean": 3.4, "tensor": [[3.32, -0.35, 0], [0.35, 3.32, 0], [0, 0, 3.55]]}, {"site": "Sc", "mean": 4.29, "tensor": [[4.2, 0.7, 0], [-0.7, 4.2, 0], [0, 0, 4.47]]}, {"site": "F", "mean": -1.28, "tensor": [[-0.67, -0.08, -0.04], [0.04, -1.84, -0.89], [0.03, -0.93, -1.34]]}], "infrared_active_frequencies_cm-1": [159, 203, 218, 230, 391, 391, 471, 485], "permittivity_that_each_adds": [0.6, 0.76, 0.66, 1.42, 0.07, 0.38, 0.73, 1.14], "other_optical_frequencies_cm-1": [119, 203, 269, 293, 394, 625], "highest_polar_longitudinal_frequency_cm-1": 647}, "structure": {"cell": {"a": 5.159, "c": 13.523}, "sites": [["Ni", "3a", 0, 0, 0], ["Sc", "3b", 0, 0, 0.5], ["F", "18f", 0.06, 0.3454, 0.5861]], "relaxed_in": "r²SCAN+U (U = 2.4 eV on Ni)", "starting_structure": "a calculated one from the Open Quantum Materials Database"}, "ground_state": {"method": "r²SCAN+U", "program": "dft", "energy_above_hull_meV_per_atom": 31, "magnetic_order": "antiferromagnetic"}, "notes_on_the_results": {"notes": ["Perturbation theory here doesn't take r²SCAN with spin, so the electronic permittivity is PBEsol+U's, on the same structure. HSE06 gave no electronic permittivity. In HSE06 this magnet came out with no gap, or almost none. Its states weren't searched in that functional, so that needn't be the lowest. So PBEsol stood in for HSE06, with a U of 6.2 eV on Ni. In our tests PBEsol+U's value was 8 to 34% above HSE06's in seven magnets, and 81% in one with a narrow gap, so it doesn't compare well with another crystal's in HSE06.", "Of the 5.77 that the ions add to the mean permittivity, 1.42 comes from the vibration at 230 cm⁻¹ (kinetic energy 49% F, 31% Sc and 19% Ni), 1.14 from that at 485 cm⁻¹ (82% F and 15% Ni) and 0.76 from that at 203 cm⁻¹ (73% F and 27% Sc). The lowest vibration that adds 0.1 or more is at 159 cm⁻¹ (95% F), and adds 0.60. The polar vibrations' mean frequency, weighted by what each adds and taken over inverse squares, is 248 cm⁻¹.", "The lowest optical vibration's kinetic energy is 100% F, and the highest one's 100% F.", "The structure's symmetry forbids piezoelectricity.", "For comparison, the crystal was relaxed again and calculated wholly in PBEsol, with a U of 6.2 eV on Ni. Its volume there is 3.3% larger. Its gap on the k-mesh is then 2.01 eV. That gives a mean electronic permittivity of 2.99 and a static one of 9.01, with the lowest vibration at 95 cm⁻¹. That relaxation, and any run in PBEsol with phonons or Berry phases, count in this record's times, but not in its values."]}, "run_times": {"this_property": ["r²SCAN+U finite-difference Γ-point phonons with their ground state (16 atoms, 81 k-points, spin-polarised): 8.7 min on 16 vCPUs (Intel Xeon).", "r²SCAN+U single point with Berry-phase polarisation, 9 runs (16 atoms, 6×6×6 k-mesh, spin-polarised): 12 s to 1.8 min each on 16 vCPUs, summing to 8.6 min.", "HSE06 single point (16 atoms, 25 k-points, spin-polarised): 3.5 min on 16 vCPUs (Intel Xeon).", "PBEsol+U single point, 8 runs (16 atoms, spin-polarised): from 10 s (32 k-points, light settings) to 39 s (196 k-points) on 4 vCPUs (Intel Xeon), summing to 2.4 min.", "PBEsol+U search for the lowest filling of the orbitals, 3 runs (16 atoms, 16 k-points, spin-polarised, light settings): 6 s to 6.4 min each on 4 vCPUs (Intel Xeon), summing to 6.7 min.", "PBEsol+U single point with band energies, 4 runs (16 atoms, 196 k-points, spin-polarised): from 6 s (bands at 10 k-points) to 22 s (bands at 46 k-points) on 16 vCPUs, summing to 49 s.", "PBEsol+U DFPT permittivity and Born charges with their ground state (16 atoms, 81 k-points, further k-points of its own for the field's response, spin-polarised): 2.0 min on 16 vCPUs (Intel Xeon).", "PBEsol+U relaxation (16 atoms, 49 k-points, spin-polarised, 6 steps): 17 s on 16 vCPUs (Intel Xeon).", "PBEsol+U DFPT Γ-point phonons, permittivity and Born charges with their ground state (16 atoms, 75 k-points, 144-point k-mesh for the field's response in a reduced basis, spin-polarised): 10 min on 16 vCPUs (Intel Xeon).", "Together these used 9.8 vCPU-hours."]}}